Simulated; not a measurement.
{"formula": "ScZn2Si2", "space_group": "C2/m", "property": "Bader charges", "method": {"name": "r²SCAN, with Bader's analysis of the density", "program": "our DFT code", "known_error": "In our tests on over 100 crystals, our DFT code's and VASP's mean charges of an element differed by 0.01 e in the median, and by about 0.3 e at most, in perchlorates, where our DFT code's match a calculation with all the electrons."}, "notes": ["A Bader charge is not an oxidation state: in a salt it's usually smaller, and in an alloy it also counts how the atoms share the space.", "Our own script averages the atoms' charges, and gives any maximum of the density on a bond between two like atoms of a non-metal or metalloid to those atoms.", "Electrons between the atoms, as in an electride, count as an atom's unless the density has a maximum there."], "structure": {"cell": {"a": 6.158, "b": 5.162, "c": 5.574, "beta": 108.33}, "sites": [["Sc", "2a", 0, 0, 0], ["Zn", "4h", 0, 0.2439, 0.5], ["Si", "4i", 0.3601, 0, 0.7916]], "relaxed_in": "r²SCAN", "starting_structure": "a calculated one from the Alexandria database"}, "values": {"mean_charges_e": {"Sc": 1.55, "Zn": 0.05, "Si": -0.83}, "mean_basin_volumes_Å3": {"Sc": 11.9, "Zn": 14.9, "Si": 21.2}}, "ground_state": {"method": "r²SCAN", "program": "our DFT code", "energy_above_hull_meV_per_atom": 102, "magnetic_order": "none"}, "run_times": {"this_property": ["Our DFT code, r²SCAN single point with Bader charges (5 atoms, 1,008 k-points): 16 s on 4 vCPUs (AMD EPYC)."]}}